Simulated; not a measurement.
{"formula": "Hf2WAl3", "space_group": "R-3m", "property": "relaxed structure and formation energy", "method": {"name": "r²SCAN", "program": "dft", "known_error": "On alloys and other crystals with few anions or none in our tests, it missed measured formation enthalpies by 0.05 eV per atom and volumes by 1.5% on average. Its competing phases and elements may have used any of our builds. Put on one zero, their energies agreed within 0.13 meV per atom in nine of ten, but about one magnetic run in fifty ended in another state."}, "notes": ["A learned potential took the relaxation's first steps, and DFT finished it. No distortion of lower symmetry was looked for, except any that an order of spins or orbitals brings, so the crystal may be unstable against one.", "The values with spin–orbit coupling rest on a further run, with no atom moved. All the others leave it out.", "The hull is built from a list of measured and predicted phases of these elements, in the same method. Most of those were relaxed by a learned potential and then loosely by DFT, which in a few left the potential's cell as it was.", "In our tests the cohesive energies of 22 transition metals missed by 0.4 eV per atom on average, and a compound carries its elements' errors in proportion.", "The states at the Fermi level are averaged over about 0.1 eV.", "The formation energy is relative to hcp Hf, bcc W and fcc Al.", "Our list of phases has no other structure of this formula, so none was compared."], "values": {"formation_energy_eV_per_atom": -0.402, "energy_above_hull_meV_per_atom": 23, "cohesive_energy_eV_per_atom": 5.65, "band_gap_eV": 0.0, "states_at_fermi_level_per_eV_per_atom": 0.56, "unenhanced_sommerfeld_coefficient_mJ_per_K2_per_mol_of_atoms": 1.32, "density_g_per_cm3": 9.88, "volume_Å3_per_atom": 17.42, "magnetic_order": "none", "formation_energy_with_spin_orbit_eV_per_atom": -0.404, "band_gap_with_spin_orbit_eV": 0.0, "states_at_fermi_level_with_spin_orbit_per_eV_per_atom": 0.57, "dimensions_of_bonding": 3, "is_polar": false, "nearest_neighbours_Å": {"Al–Al": 2.63, "W–Al": 2.66, "Hf–W": 3.08}, "neighbours": {"Hf": "3 W at 3.08 Å, 9 Al (3 at 3.08 and 6 at 3.12 Å) and 4 Hf (3 at 3.19 and 1 at 3.38 Å)", "W": "6 Al at 2.66 Å and 6 Hf at 3.08 Å [icosahedron]", "Al": "4 Al at 2.63 Å, 2 W at 2.66 Å and 6 Hf (2 at 3.08 and 4 at 3.12 Å) [icosahedron]"}, "lowest_mixture_of_other_formulas": [{"formula": "HfAl2", "space_group": "P6_3/mmc", "share_of_atoms": 0.75, "formation_energy_eV_per_atom": -0.512, "structure_is_from": "the Materials Project"}, {"formula": "HfW2", "space_group": "Fd-3m", "share_of_atoms": 0.25, "formation_energy_eV_per_atom": -0.166, "structure_is_from": "the Materials Project"}], "energy_above_that_mixture_meV_per_atom": 23}, "structure": {"cell": {"a": 5.257, "c": 13.101}, "sites": [["Hf", "6c", 0, 0, 0.3711], ["W", "3a", 0, 0, 0], ["Al", "9d", 0.5, 0, 0.5]], "relaxed_in": "r²SCAN", "before_relaxation": {"source": "a calculated one from the Alexandria database", "space_group": "R-3m", "cell": {"a": 5.281, "c": 13.13}, "sites": [["Hf", "6c", 0, 0, 0.3707], ["W", "3a", 0, 0, 0], ["Al", "9d", 0.5, 0, 0.5]]}}, "notes_on_the_results": {"notes": ["No lower state came from starting with parallel or opposed spins."]}, "run_times": {"relaxation_and_ground_state": ["The learned potential PET-MAD, first guess at the structure, which DFT may not use (6 atoms): 10 s on 4 vCPUs (AMD EPYC).", "r²SCAN single point, 10 runs: from 4 s (6 atoms, 7×7×7 k-mesh, light settings) to 15 s (12 atoms, 200 k-points, spin-polarised, light settings) on 4 vCPUs (AMD EPYC), summing to 97 s.", "r²SCAN single point, 2 runs (12 atoms, 200 k-points, spin-polarised, light settings): 11 to 17 s each on 16 vCPUs (AMD EPYC).", "r²SCAN relaxation (6 atoms, 7×7×7 k-mesh, 6 steps): 13 s on 4 vCPUs (AMD EPYC).", "r²SCAN single point with band energies (6 atoms, 432 k-points, bands at 209 k-points): 14 s on 4 vCPUs (AMD EPYC).", "r²SCAN single point with density of states (6 atoms, 6×6×6 k-mesh, 12×12×12 k-mesh for the density of states): 12 s on 4 vCPUs (AMD EPYC).", "r²SCAN+SOC single point with density of states (6 atoms, 6×6×6 k-mesh, 12×12×12 k-mesh for the density of states): 14 s on 16 vCPUs (AMD EPYC).", "Together these used 21 vCPU-minutes."]}}